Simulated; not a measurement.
{"formula": "AgScS2", "space_group": "P-3m1", "property": "point defect", "of": {"defect": "S vacancy"}, "method": {"name": "r²SCAN supercell at one k-point, searched from several starting structures in PBEsol, corrected for its size, and set against HSE06's band edges", "program": "VASP 6.6.1, with our DFT code for the band edges and the permittivity, and pydefect 0.10.1 for the correction", "known_error": "Seven anion vacancies' levels were 0.6 eV from measured ones on average; formation energies were 0.5 eV off for Schottky and Frenkel pairs, nearly all in halides, and a like calculation of neutral oxygen vacancies was 0.8 eV off."}, "notes": ["Charges from +2 to 0 were calculated, in a supercell of 48 atoms whose images lie 9.8 Å apart. There, at one mean-value k-point, away from Γ, VASP relaxed six defect structures with PBEsol, and then, with r²SCAN, the best at each charge that the defect held. A relaxation stops, often at its first step in the second functional, once it is predicted to gain under 4 meV more in the first or 8 meV in the second, and that gain is counted. One that runs out of steps may have up to 50 meV left. The size correction (after Kumagai and Oba) uses a static permittivity of 15 to 30 by axis.", "The remaining notes are on the crystal's structure and ground state.", "r²SCAN puts Cu's and Ag's filled d levels too high, so such a compound's gap is typically 0.6 to 1.1 eV too narrow, and can close."], "caution": "Some of these results are doubtful; see the notes after them.", "structure": {"cell": {"a": 3.718, "c": 6.434}, "sites": [["Ag", "1a", 0, 0, 0], ["Sc", "1b", 0, 0, 0.5], ["S", "2d", "1/3", "2/3", 0.2739]], "relaxed_in": "r²SCAN", "starting_structure": "a calculated one from the Open Quantum Materials Database"}, "values": {"host_band_gap_eV": 1.94, "stable_charges": [2, 0], "further_charges_may_be_stable": true, "transition_levels": [{"charges": "+2/0", "above_valence_band_eV": 0.89, "below_conduction_band_eV": 1.04}], "formation_energy_with_fermi_level_at_valence_band_top_eV": {"+2": 0.69, "+1": 1.72, "0": 2.47}, "formation_energy_with_fermi_level_in_mid_gap_eV": 2.47, "growth_for_these_energies": {"favours_the_defect": "most", "chemical_potentials_from_elements_at_0_K_eV": {"S": -0.41}, "in_equilibrium_with": ["elemental Ag", "solid Sc₂S₃ from the Materials Project"]}, "opposite_growth": {"chemical_potentials_from_elements_at_0_K_eV": {"S": -0.03}, "in_equilibrium_with": ["solid Sc₂S₃ from the Materials Project", "solid AgS₂ (structure by analogy)"], "adds_to_formation_energy_eV": 0.38}, "capture_of_a_carrier": {"charge_before": 1, "captures": "hole", "zero_phonon_line_eV": 1.03, "relaxation_energy_eV": 0.62, "mean_phonon_energy_meV": 17, "huang_rhys_factor": 36.9, "classical_barrier_to_nonradiative_capture_eV": 0.07, "emission_peak_if_radiative_eV": null, "emission_width_at_300_K_eV": null}}, "ground_state": {"method": "r²SCAN", "program": "our DFT code", "energy_above_hull_meV_per_atom": 0, "magnetic_order": "none"}, "notes_on_the_results": {"notes": ["Aligned by the mean electrostatic potential, HSE06's valence-band top lies 0.39 eV below r²SCAN's, and its conduction-band bottom 0.26 eV above r²SCAN's, whose gap is 1.29 eV with the supercell's settings. Unless it is said below, a deep level stays put while those edges move, so its depth changes by that edge's shift.", "The level (+2/0) takes more than one electron at once (negative U), and there the charge +1 lies 0.14 eV higher.", "At a charge of +2, its 3 nearest Sc (at first 2.59 Å away) move about 0.25 Å outwards, and its 3 nearest Ag (at first 2.78 Å away) move about 0.1 Å outwards. At a charge of 0, its 3 nearest Sc (at first 2.59 Å away) move about 0.15 Å outwards, and its 3 nearest Ag (at first 2.78 Å away) move about 0.75 Å inwards.", "At a charge of +1 the defect can capture a hole from the valence-band top, which frees 1.03 eV. The atoms then move, by 11.7 amu^½ Å in mass-weighted distance, and give 0.62 eV to phonons, so the emission peaks at 0.41 eV. Of that relaxation, 0.16 eV is the correction for the cell's size, mostly for the ions' polarisation beyond it. The motion and its forces are only those within the cell. By the forces that set off that motion, the phonons' mean energy is 17 meV, and so the Huang–Rhys factor is 37. That makes the band 0.24 eV wide at half its height in the cold, and 0.43 eV at 300 K. The two states' parabolas cross 0.07 eV up, which is the classical barrier to capture without light. Any error in HSE06's gap passes into these energies. This capture is at the level (+2/+1), 1.03 eV above the valence-band top and 0.90 eV below the conduction-band bottom. That isn't among the levels above, since the state at a charge of +1 misses being stable by 0.14 eV where it comes nearest. In that state, with one unpaired electron and 53% of the atoms' spin on three Ag and three Sc, its 3 nearest Sc (at first 2.59 Å away) move about 0.2 Å outwards, and its 3 nearest Ag (at first 2.78 Å away) move about 0.55 Å inwards. Stiff modes rule the phonons' mean energy, so the Huang–Rhys factor is a lower bound. By these energies so much of what the capture frees goes to phonons that it would hardly give light, so its peak and width are only for information. In our tests in GaN, this method's emission peaks were 0.15 to 0.9 eV too low.", "No run was made at a negative charge, since the search stops where PBEsol shows no level of the defect's own for more electrons, so such a state isn't ruled out.", "Another form of this crystal is 4 meV per atom lower, so this one may be unstable to a distortion that this supercell can't hold."]}, "run_times": {"this_property": ["Our DFT code, r²SCAN single point (4 atoms, 144 k-points): 7 s on 4 vCPUs (Intel Xeon).", "Our DFT code, HSE06 single point with band energies (4 atoms, 243 k-points, bands at 3 k-points): 30 s on 16 vCPUs (Intel Xeon).", "Our DFT code, r²SCAN single point with band energies (4 atoms, 288 k-points, bands at 4 k-points): 8 s on 4 vCPUs (Intel Xeon).", "Our DFT code, r²SCAN DFPT Γ-point phonons, permittivity and Born charges with their ground state (4 atoms, 243 k-points, further k-points of its own for the field's response): 41 s on 4 vCPUs (AMD EPYC).", "Our DFT code, r²SCAN DFPT Γ-point phonons with their ground state (4 atoms, 972 k-points): 13 s on 16 vCPUs (AMD EPYC).", "pydefect, finite-size charge corrections, 8 runs: 2 s each on 4 vCPUs (AMD EPYC), summing to 16 s.", "Its runs, timed or not, include those on the perfect crystal, and any on an element, but not those behind its hull of competing phases."]}}